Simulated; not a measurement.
{"formula": "Cd2MnTe3", "space_group": "P3m1", "property": "orbital make-up of the electronic states", "method": {"name": "r²SCAN+rVV10, with Löwdin's projections of the states", "program": "our DFT code", "known_error": "In our tests on 61 crystals, our DFT code and VASP agreed within 0.05 eV on a centre and 1 point on a share nine times in ten, but another choice of orbitals often changes a share by 10 to 60% of itself, and typically moves a centre by 0.1 eV, or by 0.3 for an early metal's d and 0.7 for a metal's p."}, "notes": ["Our DFT code projects the states on free atoms' orbitals, made orthogonal by Löwdin's method, and our own script averages over energy, so counts and shares are approximate.", "A shell's centre is the mean energy of the middle 80% of its filled states, over all its element's atoms, and its marks are the means around their 10% and 90% points. Its count includes its share of the bonds, so a formally empty shell has one too.", "In our tests against measurement (in arXiv:1505.05245 and arXiv:2007.11150), r²SCAN put the d states of Zn and Cd 1.6 to 3.2 eV too high.", "Energies are from the valence-band top, and states are counted down to −12 eV, or −17 for Cd 4d, Te 5s and Te 5p. A shell may have gaps between its marks, so its centre is a mean and needn't be a level. Weight in a distant band can pull a mark far out, and the centre too.", "The shares of the highest filled and the lowest empty state are means over any states that are degenerate with them. Those within 0.3 eV can differ, since a flatter band nearby can outweigh that state.", "These states are calculated without spin–orbit coupling, which would split Te 5p.", "The remaining notes are on the crystal's structure and ground state.", "A non-collinear magnetic order, of which none was calculated, may be lower.", "Without a U, the gap in r²SCAN+rVV10 of a compound with moments on an open d shell can be several times too narrow.", "With spin–orbit coupling a gap in r²SCAN+rVV10 is usually too narrow, so it needn't be nearer the real one than the gap without.", "r²SCAN+rVV10 can choose the wrong magnetic order, or give one to a crystal that really has none."], "caution": "Some of these results are doubtful; see the notes after them.", "structure": {"cell": {"a": 4.556, "c": 11.136}, "sites": [["Cd", "1a", 0, 0, 0], ["Cd", "1b", "1/3", "2/3", 0.3413], ["Mn", "1c", "2/3", "1/3", 0.6662], ["Te", "1a", 0, 0, 0.2528], ["Te", "1b", "1/3", "2/3", 0.595], ["Te", "1c", "2/3", "1/3", 0.9106]], "relaxed_in": "r²SCAN+rVV10", "starting_structure": "a calculated one from the Materials Project"}, "values": {"filled_shells": {"Cd 4d": {"electrons_per_atom": 10.0, "centre_eV": -8.32, "lower_mark_eV": -8.5, "upper_mark_eV": -8.0}, "Mn 3d": {"electrons_per_atom": 5.4, "centre_eV": -3.04, "lower_mark_eV": -3.8, "upper_mark_eV": -1.2}, "Te 5s": {"electrons_per_atom": 1.9, "centre_eV": -10.82, "lower_mark_eV": -11.2, "upper_mark_eV": -8.0}, "Te 5p": {"electrons_per_atom": 5.1, "centre_eV": -2.09, "lower_mark_eV": -4.1, "upper_mark_eV": -0.7}}, "shares_within_0.3_eV_of_the_valence_band_top_percent": {"Te 5p": 82, "Mn 3d": 12, "Cd 4d": 2, "the rest": 4}, "shares_within_0.3_eV_of_the_conduction_band_bottom_percent": {"Te 5s": 21, "Te 5p": 9, "Mn 3d": 9, "the rest": 60}, "shares_of_the_highest_filled_state_percent": {"Te 5p": 84, "Mn 3d": 11, "Cd 4d": 3, "the rest": 2}, "shares_of_the_lowest_empty_state_percent": {"Te 5s": 27, "Te 5p": 5, "the rest": 68}}, "ground_state": {"method": "r²SCAN+rVV10", "program": "our DFT code", "energy_above_hull_meV_per_atom": 15, "magnetic_order": "antiferromagnetic"}, "notes_on_the_results": {"notes": ["The rest of the states lies in shells that aren't named, such as most elements' outer s, or in no orbital, as between the atoms. At the conduction-band bottom it is so large that the named shells are a poor description. Most metals' empty p shells aren't projected on, so their neighbours' counts and shares take in part of that weight.", "The remaining notes are on the crystal's structure and ground state.", "In its magnetic order, a distortion strains the crystal by up to 0.2%, which is averaged out in the structure that is given."]}, "run_times": {"this_property": ["Our DFT code, r²SCAN+rVV10 single point with density of states (12 atoms, 72 k-points, 420-point k-mesh for the density of states, spin-polarised): 97 s on 16 vCPUs (AMD EPYC)."]}}